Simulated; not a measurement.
{"formula": "LiMgAlH6", "space_group": "P321", "property": "Pockels effect", "method": {"name": "r²SCAN perturbation theory for χ⁽²⁾, the Raman tensors, the Born charges and the vibrations at Γ, in a clamped cell at 0 K and at low optical frequency", "program": "The DFT code, with our own scripts for combining those by Veithen, Gonze and Ghosez's formula", "known_error": "In our tests on ten bulk crystals with gaps over 1.5 eV in r²SCAN, a main entry was typically 16% from the measured one and 0.6 to 1.3 times it, but three or four times off against films of AlN and GaN, and other entries were rougher."}, "notes": ["r is in Voigt's notation, with x along a and z along c. Symmetry gives the entries that aren't listed, and all change sign in the inverted crystal.", "Each largest value is over all polarisations of the light and directions of the field. The field's sense, which isn't given, is the one that makes r positive, and its parts' signs follow that.", "A field E changes the refractive index n by −n³rE/2.", "The remaining notes are on the crystal's structure and ground state.", "The gap in r²SCAN is typically 20 to 30% too narrow, by our tests."], "structure": {"cell": {"a": 7.949, "c": 4.348}, "sites": [["Li", "3e", 0.2955, 0, 0], ["Mg", "3f", 0.6374, 0, 0.5], ["Al", "1b", 0, 0, 0.5], ["Al", "2d", "1/3", "2/3", 0.0034], ["H", "6g", 0.0941, 0.8852, 0.2812], ["H", "6g", 0.127, 0.5461, 0.2294], ["H", "6g", 0.2222, 0.7625, 0.7789]], "relaxed_in": "r²SCAN", "starting_structure": "a calculated one from the Materials Project"}, "values": {"largest_r_pm_per_V": 0.48, "largest_n3r_pm_per_V": 3.47, "largest_n3r_over_the_permittivity_along_the_field_pm_per_V": 0.36, "of_the_largest_r": {"light_polarised": "at θ = 57° from z and φ = 30° from x", "field": "along b", "electrons_part_pm_per_V": 0.09, "ions_part_pm_per_V": 0.39, "clamped_permittivity_along_the_field": 9.57, "vibrations_that_give_most": [{"frequency_cm-1": 736, "part_pm_per_V": 0.28, "kinetic_energy": "95% on H"}, {"frequency_cm-1": 1361, "part_pm_per_V": -0.2, "kinetic_energy": "99% on H"}, {"frequency_cm-1": 974, "part_pm_per_V": 0.19, "kinetic_energy": "97% on H"}]}, "r_pm_per_V": {"r41": -0.31, "r11": -0.27}, "electrons_parts_pm_per_V": {"r41": 0.0, "r11": -0.13}, "ions_parts_pm_per_V": {"r41": -0.31, "r11": -0.14}, "refractive_indices_for_light_polarised": {"across c": 1.947, "along c": 1.913}}, "ground_state": {"method": "r²SCAN", "program": "dft", "energy_above_hull_meV_per_atom": 0, "magnetic_order": "none"}, "notes_on_the_results": {"notes": ["The electrons' response keeps r²SCAN's own gap, which is about 4.1 eV on its k-mesh, though a mesh can miss the band edges. The cell is clamped, as above its acoustic resonances, so the part that a piezoelectric strain adds is left out.", "The product n³r is largest for about the same light and field as r.", "The ratio of n³r to the clamped permittivity along the field is largest for about the same light and field as r."]}, "run_times": {"this_property": ["r²SCAN DFPT Raman tensors and χ⁽²⁾ with their ground state (27 atoms, 16 k-points, 112-point k-mesh for the density and further k-points of its own for the field's response): 46 s on 16 vCPUs (AMD EPYC).", "r²SCAN DFPT Γ-point phonons, permittivity and Born charges with their ground state (27 atoms, 36 k-points, further k-points of its own for the field's response): 27 s on 16 vCPUs (AMD EPYC).", "Together these used 19 vCPU-minutes."]}}